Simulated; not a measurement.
{"formula": "ZrNi4Ir", "space_group": "F-43m", "property": "plasma frequency and Fermi velocity", "method": {"name": "r²SCAN", "program": "The DFT code and BoltzTraP2 26.3.1", "known_error": "In our tests on 28 metals, its plasma frequencies missed the measured ones by 13% in the median and were mostly too high, most of all in the magnets Fe and FeSn, at 1.7 and 2.6 times the measured."}, "notes": ["BoltzTraP2 interpolated the bands from 104 irreducible k-points. The sums over the Fermi surface are at 300 K, without spin–orbit coupling. The plasma frequency is Drude's, unscreened. All electrons are taken to have one mean free path λ, which isn't calculated. Correlations that make electrons heavier are left out.", "These are the figures of the magnetic order that is given, and can change much with that order."], "caution": "The crystal's structure or ground state is in some doubt; see the notes after the results.", "structure": {"cell": {"a": 6.707}, "sites": [["Zr", "4a", 0, 0, 0], ["Ni", "16e", 0.6233, 0.6233, 0.6233], ["Ir", "4c", 0.25, 0.25, 0.25]], "relaxed_in": "r²SCAN", "starting_structure": "a calculated one, made by putting other elements into a structure from the Materials Project or the Crystallography Open Database and relaxing it with the learned potential PET-OMat"}, "values": {"plasma_frequency_eV": 3.01, "rms_fermi_velocity_1e5_m_per_s": 2.5, "resistivity_times_mean_free_path_1e-16_ohm_m2": 14.7, "spin_polarisation_of_current_percent": 11}, "ground_state": {"method": "r²SCAN", "program": "dft", "energy_above_hull_meV_per_atom": 0, "magnetic_order": "ferromagnetic"}, "notes_on_the_results": {"notes": ["The mean plasma frequency is 2.24 eV for the majority spin and 2.01 eV for the minority spin, which add in squares. In these sums the two spins have 0.23 and 0.47 states per eV and atom, with root-mean-square velocities of 3.24 and 2.04 × 10⁵ m/s. With one relaxation time, the current's spin polarisation is 11%, in favour of the majority spin.", "The remaining notes are on the crystal's structure and ground state.", "DFT often gives a metal weak moments that the real one lacks, so this one's may not be real."]}, "run_times": {"this_property": ["r²SCAN single point with band energies, 2 runs (6 atoms, 12×12×12 k-mesh, spin-polarised): 21 s (bands at 45 k-points) and 27 s (bands at 104 k-points) on 4 vCPUs (AMD EPYC).", "r²SCAN single point with band energies (6 atoms, 12×12×12 k-mesh, bands at 320 k-points, spin-polarised): 22 s on 16 vCPUs (AMD EPYC).", "BoltzTraP2, band interpolation and Boltzmann transport, 2 runs (6 atoms, 12 bands): 7 s (45 irreducible k-points) and 7 s (104 irreducible k-points) on 4 vCPUs (AMD EPYC).", "Together these used 10 vCPU-minutes."]}}